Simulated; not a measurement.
{"formula": "Sr2ScPd4Sb3", "space_group": "P-4m2", "property": "orbital make-up of the electronic states", "method": {"name": "r²SCAN, with Löwdin's projections of the states", "program": "our DFT code", "known_error": "In our tests on 61 crystals, our DFT code and VASP agreed within 0.05 eV on a centre and 1 point on a share nine times in ten, but another choice of orbitals often changes a share by 10 to 60% of itself, and typically moves a centre by 0.1 eV, or by 0.3 for an early metal's d and 0.7 for a metal's p."}, "notes": ["Our DFT code projects the states on free atoms' orbitals, made orthogonal by Löwdin's method, and our own script averages over energy, so counts and shares are approximate.", "A shell's centre is the mean energy of the middle 80% of its filled states, over all its element's atoms, and its marks are the means around their 10% and 90% points. Its count includes its share of the bonds, so a formally empty shell has one too.", "Energies are from the Fermi level, and states are counted down to −12 eV, or −17 for Sc 3d, Sb 5s and Sb 5p. A shell may have gaps between its marks, so its centre is a mean and needn't be a level. Weight in a distant band can pull a mark far out, and the centre too.", "Densities of states are of both spins, and are converged to about 5%, except beside narrow peaks and in dips. Those at the Fermi level are averaged over about 0.1 eV, so beside a steep edge they take in its tail.", "The rest of the states lies in shells that aren't named, such as most elements' outer s, or in no orbital, as between the atoms. Most metals' empty p shells aren't projected on, so their neighbours' counts and shares take in part of that weight.", "The empty d shell of Sr is projected on for the shares, and not for the counts.", "The d shells of Sr and Sc are wide enough to take in part of the neighbours' states, so their weight in the filled states and at the Fermi level can be too high.", "These states are calculated without spin–orbit coupling, which would split Sb 5p."], "structure": {"cell": {"a": 4.508, "c": 11.34}, "sites": [["Sr", "2g", 0, 0.5, 0.2668], ["Sc", "1a", 0, 0, 0], ["Pd", "1c", 0.5, 0.5, 0.5], ["Pd", "1d", 0, 0, 0.5], ["Pd", "2g", 0, 0.5, 0.8638], ["Sb", "1b", 0.5, 0.5, 0], ["Sb", "2g", 0, 0.5, 0.6299]], "relaxed_in": "r²SCAN", "starting_structure": "a calculated one from the Alexandria database"}, "values": {"filled_shells": {"Sc 3d": {"electrons_per_atom": 1.8, "centre_eV": -2.3, "lower_mark_eV": -5.2, "upper_mark_eV": -0.2}, "Pd 4d": {"electrons_per_atom": 9.4, "centre_eV": -3.33, "lower_mark_eV": -4.6, "upper_mark_eV": -1.8}, "Sb 5s": {"electrons_per_atom": 1.6, "centre_eV": -9.91, "lower_mark_eV": -10.5, "upper_mark_eV": -5.1}, "Sb 5p": {"electrons_per_atom": 3.9, "centre_eV": -3.23, "lower_mark_eV": -5.1, "upper_mark_eV": -0.6}}, "states_at_the_fermi_level_per_eV_per_atom": 0.61, "mean_states_per_eV_per_atom_in_ranges_from_the_fermi_level": {"−1.5 to 0 eV": 0.55, "−0.3 to 0 eV": 0.56, "0 to 0.3 eV": 0.48, "0 to 1.5 eV": 0.46}, "shares_at_the_fermi_level_percent": {"Sb 5p": 29, "Pd 4d": 22, "Sc 3d": 17, "Sr 4d": 17, "Sb 5s": 2, "the rest": 13}, "states_at_the_fermi_level_per_eV_per_atom_of_its_element": {"Sr 4d": 0.51, "Sc 3d": 1.07, "Pd 4d": 0.33, "Sb 5s": 0.042, "Sb 5p": 0.58}}, "ground_state": {"method": "r²SCAN", "program": "our DFT code", "energy_above_hull_meV_per_atom": 81, "magnetic_order": "none"}, "notes_on_the_results": {"notes": ["Within 1.5 eV of the Fermi level the density of states, per eV and atom and averaged over about 0.1 eV, is highest (0.74) at −0.90 eV. Within 1.5 eV of the Fermi level it is lowest (0.24) at +1.00 eV."]}, "run_times": {"this_property": ["Our DFT code, r²SCAN single point with density of states, 2 runs (10 atoms, 192 k-points, 1,350-point k-mesh for the density of states): 33 s each on 16 vCPUs (AMD EPYC).", "Of these, the runs added for the analysis of the shells (methods run: r²SCAN) used 8.8 vCPU-minutes.", "Of these, the runs added for the analysis of the Fermi level (methods run: r²SCAN) used 8.8 vCPU-minutes.", "A calculation may also rest on runs that weren't added for it."]}}